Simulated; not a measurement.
{"formula": "Li5RuO6", "space_group": "C2/m", "property": "plasma frequency and Fermi velocity", "method": {"name": "r²SCAN", "program": "The DFT code and BoltzTraP2 26.3.1", "known_error": "In our tests on 28 metals, its plasma frequencies missed the measured ones by 13% in the median and were mostly too high, most of all in the magnets Fe and FeSn, at 1.7 and 2.6 times the measured."}, "notes": ["BoltzTraP2 interpolated the bands from 1567 irreducible k-points. The sums over the Fermi surface are at 300 K, without spin–orbit coupling. The plasma frequency is Drude's, unscreened. All electrons are taken to have one mean free path λ, which isn't calculated. Correlations that make electrons heavier are left out.", "These are the figures of the magnetic order that is given, and can change much with that order.", "The remaining notes are on the crystal's structure and ground state.", "Without a U, r²SCAN can turn an insulating oxide or halide with moments into a metal.", "r²SCAN can give a metal moments that are too large, or that the real one lacks, and can choose the wrong order."], "caution": "The crystal's structure or ground state is in some doubt; see the notes after the results.", "structure": {"cell": {"a": 4.99, "b": 8.645, "c": 4.954, "beta": 109.77}, "sites": [["Li", "2a", 0, 0, 0], ["Li", "4g", 0, 0.3221, 0], ["Li", "4h", 0, 0.1681, 0.5], ["Ru", "2d", 0, 0.5, 0.5], ["O", "4i", 0.2708, 0, 0.7302], ["O", "8j", 0.2335, 0.345, 0.7359]], "relaxed_in": "r²SCAN", "starting_structure": "a calculated one from the Open Quantum Materials Database"}, "values": {"plasma_frequency_eV": 1.09, "rms_fermi_velocity_1e5_m_per_s": 1.14, "resistivity_times_mean_free_path_1e-16_ohm_m2": 52.2, "lowest_plasma_frequency_eV": 0.99, "highest_plasma_frequency_eV": 1.14, "resistivity_times_mean_free_path_along_best_axis_1e-16_ohm_m2": 48.8, "resistivity_times_mean_free_path_along_worst_axis_1e-16_ohm_m2": 60.3, "spin_polarisation_of_current_percent": 100}, "ground_state": {"method": "r²SCAN", "program": "dft", "energy_above_hull_meV_per_atom": 11, "magnetic_order": "ferromagnetic"}, "notes_on_the_results": {"notes": ["The plasma frequency is 1.14 eV at 18° from a, 1.13 along b and 0.99 at 18° from the normal to the ab plane, with a root mean square of 1.09.", "The resistivity times λ is 48.8 × 10⁻¹⁶ Ω m² at 7° from a, 49.0 along b and 60.3 at 7° from the normal to the ab plane, with a harmonic mean of 52.2.", "The mean plasma frequency is 1.09 eV for the majority spin and 0.00 eV for the minority spin, which add in squares. In these sums the two spins have 0.29 and 0.00 states per eV and atom. With one relaxation time, the current's spin polarisation is 100%, in favour of the majority spin.", "The remaining notes are on the crystal's structure and ground state.", "The ground state leaves out spin–orbit coupling, which is strong on Ru, and can change or remove the moments, and with them the order and any gap."]}, "run_times": {"this_property": ["r²SCAN single point with band energies, 6 runs (12 atoms, 960 k-points, spin-polarised): from 26 s (bands at 222 k-points) to 66 s (bands at 320 k-points) on 16 vCPUs (Intel Xeon), summing to 4.1 min.", "BoltzTraP2, band interpolation and Boltzmann transport, 3 runs (12 atoms, 4 bands): from 3 s (222 irreducible k-points) to 10 s (1,567 irreducible k-points) on 4 vCPUs (AMD EPYC), summing to 17 s.", "Together these used 67 vCPU-minutes."]}}